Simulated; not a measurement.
{"formula": "ZrFe2Zn20", "space_group": "Fd-3m", "property": "surface energy and work function", "of": {"face": "(1 1 1)", "terminations": ["half a plane of Zn, with 3 Zn at 0.68 Å beneath it as cut", "half a plane of Zn, with 3 Zn at 1.31 Å beneath it as cut"]}, "method": {"name": "r²SCAN on a slab", "program": "dft", "known_error": "In our r²SCAN tests on four faces of Fe and Ni, work functions were 0.25 to 1.0 eV too low, and Fe's mean surface energy matched measurement; other magnets' are untested."}, "notes": ["The slab was started in the crystal's magnetic order, and no other was tried at the face.", "The surface stress is rough: in our test on one face of a metal, it went from 0.8 to 1.9 N/m with the mesh and the thickness.", "The moments are sizes, for each element's outermost atoms, however deep those lie. Each is within a sphere whose radius is about 0.4 of its atom's shortest bond, so a change in that bond at the face changes the value by that alone.", "The cut leaves half of one plane on each side, and a face that ends in a whole plane can have very different values.", "The slab's two sides differ, so its energy and stress are their means, and any pair of numbers is in the order of the terminations.", "The slab is bare and stoichiometric. A learned potential (PET-OMat) chose its cut and starting positions, from which r²SCAN relaxed it, with its middle held. A reconstruction may have been missed, and no other thickness was tried.", "The remaining notes are on the crystal's structure and ground state.", "r²SCAN can give a metal moments that are too large, or that the real one lacks, and can choose the wrong order."], "caution": "The crystal's structure or ground state is in some doubt; see the notes after the results.", "structure": {"origin_choice": 2, "cell": {"a": 13.786}, "sites": [["Zr", "8a", 0.125, 0.125, 0.125], ["Fe", "16d", 0.5, 0.5, 0.5], ["Zn", "16c", 0, 0, 0], ["Zn", "48f", 0.4888, 0.125, 0.125], ["Zn", "96g", 0.0596, 0.0596, 0.3245]], "relaxed_in": "r²SCAN", "starting_structure": "a calculated one from the Materials Project", "slab": {"atoms": 92, "thickness_A": 15.9, "surface_cell": {"a": 9.75, "b": 9.75, "gamma": 120.0}}}, "values": {"mean_surface_energy_J_per_m2": 1.36, "work_function_eV": [4.34, 4.35], "mean_tensile_surface_stress_averaged_over_directions_N_per_m": 1.2, "outer_atoms_move_out_from_slab_middle_A": [{"Zn": {"least": -0.53, "greatest": -0.11}}, {"Zn": {"least": -0.34, "greatest": -0.23}}], "moment_within_spheres_of_topmost_atoms_μB": [{"Fe": 2.27}, {"Fe": 2.6}], "their_moment_within_spheres_in_the_crystal_μB": [{"Fe": 1.98}, {"Fe": 1.98}]}, "ground_state": {"method": "r²SCAN", "program": "dft", "energy_above_hull_meV_per_atom": 0, "magnetic_order": "ferromagnetic", "kind_of_order_is_decided_in_this_method": false}, "notes_on_the_results": {"notes": ["Relaxing forms new Zn–Zn bonds of 2.84 Å in place of severed ones.", "The cut breaks 46.2 Zn–Zn (2.55 to 2.94 Å), 10.9 Fe–Zn (2.44 to 2.68 Å) and 4.9 Zr–Zn (2.98 to 3.03 Å) bonds per nm², for the two new faces together.", "Another cut of this face gives 1.33 J/m², as the mean of its two sides.", "The remaining notes are on the crystal's structure and ground state.", "The magnetic order is undecided, since the lowest states are too close to rank with confidence."]}, "run_times": {"this_property": ["The learned potential PET-OMat, first guess at the structure, which DFT may not use (46 atoms): 10 s on 4 vCPUs (AMD EPYC).", "The learned potential PET-OMat, screening and relaxations of candidate slabs, 2 runs (at most 96 atoms): 68 s (2 faces) and 72 s (1 face) on 16 vCPUs (Intel Xeon).", "r²SCAN relaxation in a fixed cell, 5 runs (92 atoms, 16 k-points, spin-polarised, cell with vacuum): from 1.8 min (5 steps) to 32 min (9 steps) on 16 vCPUs, summing to 56 min.", "r²SCAN single point, 7 runs (spin-polarised): from 3.5 min to 16 min (both of those: 92 atoms, 36 k-points, cell with vacuum) on 16 vCPUs, summing to 60 min.", "Together these used 32 vCPU-hours.", "These runs were for 5 cuts of its faces together."]}}